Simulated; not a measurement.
{"formula": "BaNi2Sb2", "space_group": "P2_1/m", "property": "optical response and colour of a metal", "method": {"name": "r²SCAN", "program": "dft", "known_error": "In our tests on 21 metals, its reflectance near 633 nm missed the measured one by 4 percentage points in the median, but by 19 to 28 in copper, TiN and AuAl₂, and in an earlier test by 38 in VN."}, "notes": ["The spectrum is that of independent particles, without local fields or spin–orbit coupling. The free electrons' damping isn't calculated, but taken as 0.1 eV. The transitions between bands are smeared by 0.1 eV, and their lifetimes, which would smooth peaks and dips, are left out.", "A reflectance is a flat surface's at normal incidence, and the colour is that of its mirror reflection in daylight. They and ε are means over polarisations. The film is free-standing and has that mean ε, and the sunlight is AM1.5G. The sphere is far smaller than the wavelength, and a value for a range is a mean over photon energy. The dip is the lowest clear local minimum from 390 to 750 nm, and its place is only rough.", "The lowest plasmon is taken as the first energy at which ε₁ rises through zero with an ε₂ under 2, or under 5 if that zero is sharp. The strongest peak of energy loss can lie far higher. Over 8 eV ε₁ often grazes zero, so the plasmon can be many eV wide, and another zero could have counted. Its energy hasn't been tested against measurement."], "structure": {"cell": {"a": 4.605, "b": 4.587, "c": 10.399, "beta": 90.68}, "sites": [["Ba", "2e", 0.2459, 0.25, 0.2434], ["Ni", "2e", 0.2519, 0.25, 0.6173], ["Ni", "2e", 0.7818, 0.25, 0.0006], ["Sb", "2e", 0.2657, 0.25, 0.8802], ["Sb", "2e", 0.7495, 0.25, 0.4996]], "relaxed_in": "r²SCAN", "starting_structure": "a calculated one from the Open Quantum Materials Database"}, "values": {"unscreened_plasma_energy_of_free_electrons_eV": 3.84, "least_unscreened_plasma_energy_over_polarisations_eV": 1.96, "polarisation_of_plasmon_and_onset": "in the direction in which the crystal conducts best", "lowest_plasmon_eV": 12.56, "interband_onset_eV": null, "reflectance_percent": {"450 nm": 33, "550 nm": 31, "633 nm": 42, "650 nm": 44}, "permittivity_at_633_nm": {"ε1": -1.3, "ε2": 8.1}, "dip_in_reflectance": {"wavelength_nm": 540, "reflectance_percent": 31}, "interband_ε2": {"0.5 eV": 49, "0.75 eV": 36, "1 eV": 22, "1.25 eV": 14, "1.5 eV": 13, "2 eV": 7.6, "3 eV": 9.3, "5 eV": 6.3}, "plasmonic_quality_−ε1/ε2_at_633_nm": 0.16, "colour_CIELAB": {"L*": 65, "a*": 8, "b*": 0, "C*": 8}, "sunlight_absorbed_by_an_opaque_piece_percent": 48, "daylight_through_a_10_nm_film_percent": 50, "width_of_hyperbolic_range_eV": 0.0, "absorption_of_a_small_sphere_in_water_um2_per_um3": {"400 to 700 nm": 19, "700 to 1350 nm": 10}, "mean_interband_ε2_from_800_to_2500_nm": 24}, "ground_state": {"method": "r²SCAN", "program": "dft", "energy_above_hull_meV_per_atom": 40, "magnetic_order": "none"}, "notes_on_the_results": {"notes": ["The free electrons' plasma energy is 3.84 eV (4.5 along b, 4.4 along a and 2.0 along c). The plasmon is given for light polarised in the direction in which the crystal conducts best. That polarisation's ε₁ first rises through zero at 2.11 eV, but with an ε₂ of 8.2 that is too damped to count as a plasmon. The lowest zero that is sharp, or has little loss, is the plasmon at 12.56 eV.", "Up to 8 eV, the mean ε₂ of the transitions between bands has local peaks of 11 at 3.7 eV and 9.0 at 5.7 eV. For light polarised in the direction in which the crystal conducts best, the ε₂ of the transitions between bands is already over 1 at 0.3 eV, the lowest energy that is looked at, so no onset is given. A clear window, in which it stays under 1 just above the plasmon, is looked for only where the plasmon lies under 5 eV.", "At 633 nm, by axis, ε is −2.9 + 9.2i nearly perpendicular to the bc plane, −2.3 + 9.0i along b and 1.2 + 6.2i at 7° from c. Depending on the polarisation, the reflectance runs from 31 to 49%, a contrast of 18 points.", "Between 0.5 and 5 eV, a small sphere of it in water absorbs with its most prominent peak at 4.88 eV, where its cross-section for each volume is 59 μm² per μm³ and ε is −0.49 + 7.0i for the polarisation that absorbs most. The sphere's plasmon needs ε₁ near −3.5 and a small ε₂.", "From 4.34 eV to 4.99 eV, ε₁ is negative for one polarisation and positive for another, and that is the widest of several such stretches. But to count as hyperbolic it has to be larger in size than ε₂ in both, and no such range is 0.05 eV wide. Within that stretch it comes nearest at 4.80 eV, where ε is −0.69 + 7.5i along b and 0.97 + 5.8i along c.", "The remaining notes are on the crystal's structure and ground state.", "The crystal lies 40 meV per atom above another structure of this formula, one built by analogy with a form of BaNi₂As₂, in space group C2/m."]}, "run_times": {"this_property": ["r²SCAN single point with independent-particle optics (10 atoms, 294 k-points, 147-point k-mesh for the optics, 171 bands, k·p interpolation between the k-points): 42 s on 16 vCPUs (AMD EPYC)."]}}